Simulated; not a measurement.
{"compound": "Zr2(C8H14NO2)2(OiPr)6", "formula": "C34H70N2O10Zr2", "g_per_mol": 849.4, "ligands_with_charges_guessed_from_their_bond_lengths": {"C8H14NO2": "COCCN=C(C)C=C(C)[O-], bound by 1 N and 1 O", "OiPr": "CC(C)[O-], bound 4 by 1 O, 2 by 1 O to 2 metal atoms"}, "crystal": "The start is a measured structure (at 111 K, Banerjee et al., 2014, doi:10.1039/c3dt52335g; COD 7028789). As it's used here, it's in P-1 and is made of molecules, with 1 C34H70N2O10Zr2 in a primitive cell.", "method": "Plane-wave PAW DFT in VASP 6.6.1, at 520 eV, without spin–orbit coupling. rev-vdW-DF2 relaxed the crystal, with its cell and in its starting symmetry unless a mode at Γ proved clearly unstable, and the free molecule. r²SCAN-D4, r²SCAN+rVV10 and, in all but the dearest crystals, PBE0-D4 are single points on those structures. The compound is taken to stay this crystal and to evaporate whole: melting, other crystal forms, the loss of a ligand and decomposition weren't calculated, so a value doesn't show that it can be sublimed. Each molecule is in a cube that keeps it over 9 Å from its images, with a dipole correction. The crystal's k-mesh is 2×2×2 for its energies, in a primitive cell of 10.1×10.2×11.9 Å, and repeats over at least 10.5 Å for its relaxation. PBE0's exact exchange is cut off at 7 Å in both phases. No other size of molecule was tried in the vapour. Its vibrations weren't calculated, so it has no vapour pressure, and the crystal's stability is untested.", "known_errors": ["In a check against measurements, rev-vdW-DF2 met our marks for enthalpies and temperatures, but missed our mark for changes between like compounds. They're mostly halides, carbonyls, cyclopentadienyls and β-diketonates, with no amide or alkoxide. Some vibrations, single points and gases' shapes were redone after its first scores.", "On 69 measured crystals the enthalpy's mean error was 13% in rev-vdW-DF2, 13% in r²SCAN-D4, 19% in r²SCAN+rVV10 and 11% in PBE0-D4, with biases of +8%, +3%, +17% and +3%. Part of that is the measurements', as two of one compound differ by 13% on average, in the 39 that have several. In rev-vdW-DF2 the change between 92 like pairs was off by 14 kJ/mol (81% of its mean size), with the right sign in 40 of the 53 changes of 10 kJ/mol or more.", "On 29, the kelvins at which a measured pressure is reached were off by 8%, 12%, 8% and 12%, in that order of methods, and the pressures by a mean 1.0, 1.6, 1.0 and 1.7 powers of ten. For the 16 metal-organics, hypothetical packings included, log10 of the calculated pressure over the measured one averaged +1.2, +1.9, +0.1 and +2.4, and 9 M(acac)3's entropies of sublimation were 12 to 20% too high, which r²SCAN+rVV10's high enthalpies offset.", "Hypothetical packings were off by 24% in 25 enthalpies and 15% in 6 temperatures, in rev-vdW-DF2. The worst temperature, ZrBr4's, was off by -44%.", "A second DFT program, our DFT code, repeated 44 early crystals' static energies on the same structures. It differed by a mean 1.5% in r²SCAN+rVV10, but was always lower in rev-vdW-DF2: by 4 to 7% for compounds with carbon, and by up to 18% for halides.", "In small crystals, 680 eV (six tested) or finer grids (five) moved the static energies by 0.6% at most. Another 3 Å on the least vacuum and the mesh's least repeat (eleven) moved them by up to 0.3%, or 2% in SbI3. A larger cell for the vibrations moved six crystals' entropies by up to 1.6%, and their lowest optical modes by up to 7%, but in 39 whose first cell had forces of over 0.04 eV/Å it moved the entropy by up to 6%, and in 17 of those a low mode by 10 to 58%. ", "For a random 30 early molecules of over 35 atoms, a longer search of the gas's shapes, from another seed, gained at most 0.6 kJ/mol (0.3% of the static energy). "], "spin": {"net_unpaired_electrons": "0", "about": "No other spin of the crystal's own molecule was calculated. The monomer's spin was chosen separately."}, "sublimation": [{"change": "Zr2(C8H14NO2)2(OiPr)6, crystal → Zr2(C8H14NO2)2(OiPr)6, gas", "static_energy_kJ_per_mol": {"rev-vdW-DF2": 197.5, "r²SCAN-D4": 168.3, "r²SCAN+rVV10": 206.4, "PBE0-D4": 154.8, "range": "51.6 kJ/mol, 28% of their mean size"}, "enthalpy_at_298_K_kJ_per_mol_guessed_as_2RT_less": {"rev-vdW-DF2": 192.5, "r²SCAN-D4": 163.3, "r²SCAN+rVV10": 201.4, "PBE0-D4": 149.8, "range": "51.6 kJ/mol, 29% of their mean size"}}, {"change": "1/2 Zr2(C8H14NO2)2(OiPr)6, crystal → ZrC17H35NO5 (the monomer), gas", "static_energy_kJ_per_mol": {"rev-vdW-DF2": 172.0, "r²SCAN-D4": 153.9, "r²SCAN+rVV10": 180.5, "PBE0-D4": 138.6, "range": "41.9 kJ/mol, 26% of their mean size"}, "enthalpy_at_298_K_kJ_per_mol_guessed_as_2RT_less": {"rev-vdW-DF2": 167.1, "r²SCAN-D4": 148.9, "r²SCAN+rVV10": 175.5, "PBE0-D4": 133.7, "range": "41.8 kJ/mol, 27% of their mean size"}}], "parts_of_the_first_static_energy_kJ_per_mol": {"parting_the_rigid_molecules_in_rev-vdW-DF2": 221.4, "their_relaxing_in_the_gas_in_rev-vdW-DF2": -23.9, "the_D4_term_of_r²SCAN-D4": 126.6, "the_D4_term_of_PBE0-D4": 197.5}, "in_rev-vdW-DF2": {"mean_bonds_Å": {"measured": {"Zr–O": 2.064, "Zr–N": 2.351, "Zr to Zr (bridged, and perhaps no bond)": 3.576}, "relaxed_crystal": {"Zr–O": 2.096, "Zr–N": 2.328, "Zr to Zr (bridged, and perhaps no bond)": 3.603}, "gas": {"Zr–O": 2.091, "Zr–N": 2.355, "Zr to Zr (bridged, and perhaps no bond)": 3.575}}, "crystal": {"density_g_per_cm3": 1.377, "short_contacts_between_molecules_Å": {"C···H": 2.7, "H···H": 2.22, "O···H": 2.61}, "space_group": "P-1", "hall_symbol": "-P 1", "cell_Å_and_degrees": [10.139, 10.219, 11.927, 109.129, 96.538, 113.795], "fractional_sites": "Zr 0.9715 0.9367 0.3354; O 0.2793 0.4459 0.3217; O 0.0673 0.8208 0.2125; O 0.8228 0.7172 0.2887; O 0.8737 0.9891 0.2174; O 0.8965 0.0378 0.4883; N 0.2022 0.1405 0.3595; C 0.3165 0.0025 0.2373; C 0.1920 0.8557 0.1813; C 0.3210 0.1405 0.3244; C 0.2348 0.5108 0.2451; C 0.1922 0.7250 0.0760; C 0.4702 0.2876 0.3731; C 0.8096 0.4648 0.2494; C 0.5925 0.4936 0.1517; C 0.6620 0.9739 0.0875; C 0.8198 0.8511 0.9979; C 0.7989 0.2087 0.4585; C 0.6252 0.9187 0.3939; C 0.1623 0.3700 0.3702; C 0.2112 0.2892 0.4407; C 0.7629 0.5628 0.1971; C 0.8187 0.9861 0.1017; C 0.7666 0.0649 0.4857; H 0.4183 0.0163 0.2093; H 0.1368 0.4184 0.1648; H 0.3307 0.5643 0.2115; H 0.2054 0.6018 0.2971; H 0.1401 0.6141 0.0870; H 0.3058 0.7508 0.0670; H 0.1224 0.7069 0.9886; H 0.4574 0.3823 0.3572; H 0.5515 0.2650 0.3274; H 0.5169 0.3298 0.4739; H 0.9328 0.5141 0.2751; H 0.7597 0.3422 0.1810; H 0.7722 0.4650 0.3326; H 0.5425 0.4884 0.2285; H 0.5415 0.3739 0.0783; H 0.5639 0.5673 0.1145; H 0.5837 0.8652 0.0930; H 0.6193 0.9716 0.9973; H 0.6638 0.0741 0.1614; H 0.9335 0.8617 0.0129; H 0.7423 0.7382 0.9979; H 0.7852 0.8505 0.9066; H 0.8124 0.1867 0.3648; H 0.7060 0.2381 0.4653; H 0.9032 0.3102 0.5259; H 0.6071 0.8171 0.4156; H 0.5260 0.9383 0.3974; H 0.6351 0.8903 0.2989; H 0.0582 0.2826 0.2937; H 0.1374 0.4582 0.4340; H 0.3243 0.3717 0.5061; H 0.1356 0.2642 0.4990; H 0.8110 0.5685 0.1185; H 0.8957 0.0985 0.0987; H 0.7509 0.0902 0.5794"}, "gas": {"Zr2(C8H14NO2)2(OiPr)6": {"search": "The learned potential OrbMol-v2 relaxed 40 shaken starts, with any groups turned, and no other isomer tried. DFT relaxed the shape that it has in the crystal's start, and the potential's lowest. They ended within 0.3 kJ/mol.", "ligand_atoms_at_bonding_distance": "Zr has 1 N and 5 O (×2)", "dipole_D": 0.0, "structure_Å": "Zr 1.626 -0.002 -0.743; Zr -1.626 0.002 0.743; O 3.905 3.195 1.898; O -3.905 -3.195 -1.898; O 3.182 -1.452 -0.629; O -3.182 1.452 0.629; O 1.164 -1.045 -2.354; O 2.660 1.438 -1.568; O -1.164 1.045 2.354; O -2.660 -1.438 1.568; O -0.245 1.082 -0.633; O 0.245 -1.082 0.633; N 2.688 0.518 1.293; N -2.688 -0.518 -1.293; C 4.423 -1.160 1.365; C -4.423 1.160 -1.365; C 4.174 -1.771 0.152; C -4.174 1.771 -0.152; C 3.687 -0.067 1.925; C -3.687 0.067 -1.925; C 4.457 4.417 1.428; C -4.457 -4.417 -1.428; C 5.044 -2.891 -0.352; C -5.044 2.891 0.352; C 4.121 0.367 3.309; C -4.121 -0.367 -3.309; C 1.385 -3.341 -3.055; C 1.274 -1.430 -4.720; C 3.834 2.022 -3.578; C 5.024 1.803 -1.348; C -1.385 3.341 3.055; C -1.274 1.430 4.720; C -3.834 -2.022 3.578; C -5.024 -1.803 1.348; C -0.104 3.469 -1.088; C -0.517 1.811 -2.960; C 0.104 -3.469 1.088; C 0.517 -1.811 2.960; C 2.564 3.009 1.442; C -2.564 -3.009 -1.442; C 2.025 1.669 1.923; C -2.025 -1.669 -1.923; C 1.741 -1.883 -3.338; C 3.735 2.204 -2.065; C -1.741 1.883 3.338; C -3.735 -2.204 2.065; C -0.744 2.146 -1.490; C 0.744 -2.146 1.490; H 5.260 -1.538 1.952; H -5.260 1.538 -1.952; H 4.473 4.450 0.321; H 5.486 4.477 1.806; H 3.880 5.286 1.798; H -4.473 -4.450 -0.321; H -5.486 -4.477 -1.806; H -3.880 -5.286 -1.798; H 4.429 -3.791 -0.514; H 5.863 -3.129 0.338; H 5.466 -2.613 -1.332; H -4.429 3.791 0.514; H -5.863 3.129 -0.338; H -5.466 2.613 1.332; H 4.366 1.438 3.329; H 4.996 -0.209 3.634; H 3.313 0.194 4.040; H -4.366 -1.438 -3.329; H -4.996 0.209 -3.634; H -3.313 -0.194 -4.040; H 1.724 -3.621 -2.047; H 1.863 -4.013 -3.786; H 0.293 -3.487 -3.114; H 0.179 -1.531 -4.801; H 1.740 -2.037 -5.513; H 1.536 -0.375 -4.886; H 4.651 2.633 -3.996; H 2.893 2.316 -4.067; H 4.031 0.963 -3.813; H 4.914 1.912 -0.259; H 5.255 0.747 -1.566; H 5.870 2.424 -1.685; H -1.724 3.621 2.047; H -1.863 4.013 3.786; H -0.293 3.487 3.114; H -0.179 1.531 4.801; H -1.740 2.037 5.513; H -1.536 0.375 4.886; H -4.031 -0.963 3.813; H -4.651 -2.633 3.996; H -2.893 -2.316 4.067; H -5.255 -0.747 1.566; H -5.870 -2.424 1.685; H -4.914 -1.912 0.259; H -0.549 4.296 -1.664; H -0.264 3.666 -0.017; H 0.978 3.446 -1.291; H -0.955 0.834 -3.209; H -0.987 2.581 -3.593; H 0.559 1.773 -3.190; H -0.978 -3.446 1.291; H 0.549 -4.296 1.664; H 0.264 -3.666 0.017; H 0.955 -0.834 3.209; H 0.987 -2.581 3.593; H -0.559 -1.773 3.190; H 2.536 3.055 0.338; H 1.915 3.819 1.839; H -2.536 -3.055 -0.338; H -1.915 -3.819 -1.839; H 2.074 1.629 3.024; H 0.951 1.638 1.673; H -2.074 -1.629 -3.024; H -0.951 -1.638 -1.673; H 2.846 -1.781 -3.280; H 3.526 3.277 -1.853; H -2.846 1.781 3.280; H -3.526 -3.277 1.853; H -1.831 2.215 -1.314; H 1.831 -2.215 1.314"}, "ZrC17H35NO5 (the monomer)": {"search": "The learned potential OrbMol-v2 relaxed 56 shaken starts, with its groups turned and its ligands swung about the metal. DFT relaxed the shape that it has in the crystal's start, and the potential's lowest. The second ended lower, by 16.3 kJ/mol.", "net_unpaired_electrons": 0, "ligand_atoms_at_bonding_distance": "Zr has 1 N and 5 O", "dipole_D": 4.61, "structure_Å": "Zr -0.043 0.310 -0.013; O 1.396 1.730 1.384; O 1.654 -0.503 -1.101; O -1.080 -1.054 -0.970; O -0.123 1.964 -1.086; O -1.416 0.565 1.388; N 1.164 -0.888 1.576; C 2.121 -2.505 0.090; C 2.125 -1.709 -1.055; C 1.824 -2.017 1.393; C 2.097 2.896 0.932; C 2.761 -2.207 -2.328; C 2.360 -2.820 2.560; C -2.482 -2.764 -1.901; C -1.232 -1.123 -3.373; C -2.154 3.255 -1.225; C -0.565 3.036 -3.188; C -3.810 0.402 1.240; C -2.434 -1.406 2.351; C 1.987 1.133 2.551; C 1.230 -0.161 2.835; C -1.218 -1.925 -2.073; C -0.700 3.112 -1.669; C -2.562 0.093 2.067; H 2.565 -3.498 0.015; H 2.052 3.686 1.701; H 1.596 3.221 0.015; H 3.151 2.647 0.718; H 2.031 -2.153 -3.150; H 3.133 -3.236 -2.238; H 3.597 -1.542 -2.599; H 3.279 -2.366 2.966; H 2.614 -3.836 2.234; H 1.628 -2.886 3.379; H -2.444 -3.323 -0.954; H -2.595 -3.483 -2.727; H -3.369 -2.109 -1.881; H -2.096 -0.438 -3.381; H -1.306 -1.789 -4.248; H -0.314 -0.522 -3.461; H -2.604 4.174 -1.633; H -2.218 3.286 -0.127; H -2.739 2.390 -1.578; H 0.490 2.909 -3.472; H -1.131 2.172 -3.571; H -0.952 3.950 -3.665; H -3.749 -0.122 0.273; H -4.723 0.076 1.764; H -3.883 1.482 1.047; H -1.538 -1.614 2.957; H -3.315 -1.780 2.897; H -2.342 -1.955 1.401; H 1.920 1.839 3.400; H 3.054 0.921 2.339; H 1.745 -0.699 3.647; H 0.209 0.089 3.164; H -0.344 -2.610 -2.088; H -0.139 4.006 -1.314; H -2.637 0.634 3.036"}}}, "run_times": ["r²SCAN single point on a molecule, to choose its spin, in VASP (118 atoms): 103 s on 32 vCPUs (Intel Xeon).", "rev-vdW-DF2 relaxation of a crystal and its cell in VASP (118 atoms): 984 s on 16 vCPUs (Intel Xeon).", "single points on a crystal, up to r²SCAN+rVV10, in VASP (118 atoms): 890 s on 16 vCPUs (AMD EPYC).", "single points on a crystal, up to PBE0, in VASP (118 atoms): 4,812 s on 32 vCPUs (AMD EPYC).", "rev-vdW-DF2 single point on a molecule in its crystal's shape, in VASP (118 atoms): 319 s on 32 vCPUs (Intel Xeon).", "a search of a molecule's shapes, with the learned potential OrbMol-v2, 3 runs (59 to 118 atoms): 574 to 1,059 s each on 8 vCPUs (AMD EPYC, Intel Xeon).", "rev-vdW-DF2 relaxation of a molecule in VASP, 2 runs (118 atoms): 1,927 to 4,537 s each on 32 vCPUs (AMD EPYC).", "single points on a molecule, up to r²SCAN+rVV10, in VASP (118 atoms): 1,234 s on 32 vCPUs (Intel Xeon).", "single points on a molecule, up to PBE0, in VASP (118 atoms): 5,672 s on 32 vCPUs (AMD EPYC).", "r²SCAN single point on a molecule, to choose its spin, in VASP (59 atoms): 76 s on 16 vCPUs (AMD EPYC).", "rev-vdW-DF2 relaxation of a molecule in VASP, 2 runs (59 atoms): 1,294 to 4,353 s each on 16 vCPUs (AMD EPYC).", "single points on a molecule, up to r²SCAN+rVV10, in VASP (59 atoms): 465 s on 16 vCPUs (AMD EPYC).", "single points on a molecule, up to PBE0, in VASP (59 atoms): 760 s on 16 vCPUs (AMD EPYC)."]}